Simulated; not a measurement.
{"material": "amorphous SiO₂/largely crystalline HfO₂ with an oxide layer of Al", "family": "dipole layers between amorphous silica and largely crystalline hafnia", "design": {"dopant": "Al", "codopant": null, "share": 50}, "added_cations_1e14_per_cm2": {"Al": 7.26}, "method": "Learned potentials made this structure. NEP89 quenched the two films, and PET-MAD relaxed them, and then, with every mass set to 25 u, melted the middle of the stack at 5000 K, held it at 3200 K for 4.5 ps, cooled it to 1400 K in 9 ps and then to 100 K, and relaxed it. r²SCAN at 500 eV (PAW, Γ point, dipole correction) then relaxed it for up to 12 steps, towards 0.12 eV/Å. Atoms tagged 0 stayed where the potentials put them, and those tagged 2 moved as one body. The undoped stacks' and crystalline oxides' values were calculated beforehand in the DFT code, with the same PAW files. A threshold shift is the vacuum step of a blank, which is the same stack with a layer of HfO₂, less this stack's.", "check_against_measurements": "This method missed its check: for six elements, differences between mean shifts were 0.32 V off, where 0.25 was allowed and predicting no change gives 0.44. That supports a large change's direction, and not its size. The other quantities are unchecked. Measured with Al alone, in other stacks: +40 mV for each 10¹⁴/cm² (Suarez-Segovia et al., IEEE Electron Device Letters), and +0.12 V for 0.56 nm of its oxide (Zheng et al., IEEE Transactions on Electron Devices, 2022).", "limits": "There is no silicon channel, gate metal or fixed charge, and the layer was put at the interface by hand. The potentials have no explicit long-range electrostatics. PET-MAD's energies favour large dipoles more than r²SCAN's do, so it probably exaggerates differences between layers. The slab's free faces can set its gap. The melt's height is fixed by an assumed volume for each oxide, which the added thickness mostly repeats.", "note": "This is one small glass. Its step scatters from glass to glass by 0.6 to 1.2 V, depending on the layer, so only the mean of many is a prediction. A state's shares are as the DFT code divides it among the atoms, and another division would give other shares.", "zero_of_the_shifts": "The blank only adds HfO₂ to HfO₂, which should shift nothing, yet its vacuum step lies 0.26 ± 0.05 V from that of the stack with no layer, for an unknown cause. So the zero of these shifts is unsure by about that much, and those from the blank were mostly more negative than the measured ones.", "threshold_shift_of_all_cells_V": {"mean": 0.183, "standard_error": 0.08, "cells": 128, "mean_from_the_stack_with_no_layer": 0.448}, "r2SCAN": {"vacuum_step_hafnia_less_silica_eV": -1.301, "slab_gap_eV": 4.495, "highest_filled_state_shares": {"Si": 0.0, "O": 0.95, "Hf": 0.05, "Al": 0.0}, "lowest_empty_state_shares": {"Si": 0.0, "O": 0.43, "Hf": 0.55, "Al": 0.02}, "threshold_shift_V": -0.095, "largest_force_left_eV_per_angstrom": 0.109, "dopants": {"Al": {"effective_coordination_number": 4.09, "oxygen_bond_angstrom": 1.785, "share_of_its_oxygens_on_Si": 0.24, "share_of_its_oxygens_on_Hf": 0.72}}, "Si_O_Si_bridges": 44, "oxygens_on_one_Si": 8, "O_O_bonds": 0}, "structure_from_the_learned_potentials": {"cell_angstrom": [10.5, 10.5, 28.0], "elements": "Si O O Si O O O O O O O O O O Si O O O O Si O Si O Si O O O Si O O Si O Si Si O O O O O Si O O Si Si Si Si Si O O O O O O Si Si O O O Si Si Si Si O O O O O O Si Si O O O O Hf O O Hf Hf O O Hf O O O O O Hf Hf O O Hf Hf O O Hf O O O O O Hf O O O Hf Hf Hf O O Hf O O O Hf O O O O O O O O Hf O Hf Hf Hf Hf O O O O O O O O Hf Hf Hf Hf O O O Al O Al O O O O O Al Al O Al Al O O O O O Al Al", "tags": "10011111001101001000000010101101100110010001010000011001001111001111100122122122222111111222112121112121222112121222112211221121211122121222111111111111111111111111", "positions_angstrom": [[5.473, 5.467, 9.762], [6.033, 1.217, 6.121], [3.886, 8.082, 8.437], [3.176, 4.543, 11.558], [9.375, 4.904, 11.499], [0.593, 6.933, 11.669], [0.272, 0.538, 8.948], [4.188, 4.61, 10.281], [4.447, 2.524, 7.848], [1.002, 2.716, 5.084], [3.114, 3.025, 12.163], [3.93, 2.289, 14.83], [8.086, 0.843, 7.807], [1.433, 7.916, 9.512], [3.244, 1.565, 8.377], [6.092, 9.52, 7.653], [1.627, 4.67, 11.116], [9.304, 9.105, 7.856], [6.905, 5.936, 5.85], [1.547, 9.244, 5.688], [5.449, 5.414, 8.1], [9.769, 4.477, 8.317], [0.288, 3.91, 7.217], [2.596, 6.413, 5.811], [7.786, 2.87, 11.805], [10.462, 9.365, 5.409], [8.968, 0.005, 10.299], [6.982, 0.121, 6.823], [3.637, 5.589, 12.672], [5.345, 6.915, 10.529], [2.14, 1.703, 5.699], [7.661, 2.168, 14.565], [4.727, 8.263, 11.229], [4.805, 9.402, 8.624], [7.857, 9.764, 5.755], [8.944, 3.476, 9.336], [3.098, 8.157, 11.481], [8.753, 5.523, 7.627], [1.642, 5.239, 5.213], [2.502, 1.672, 11.498], [5.622, 3.816, 5.948], [9.032, 7.354, 5.792], [8.516, 5.862, 6.063], [7.476, 1.721, 12.906], [4.952, 2.414, 6.297], [0.092, 0.317, 10.577], [9.152, 8.893, 6.221], [4.192, 6.049, 5.792], [2.104, 0.169, 5.147], [2.278, 7.878, 5.106], [9.487, 4.816, 5.202], [2.869, 1.768, 9.919], [0.738, 9.542, 11.374], [5.515, 5.344, 6.464], [2.284, 7.912, 8.188], [5.142, 9.454, 10.191], [2.138, 6.531, 7.366], [2.01, 1.713, 7.335], [9.215, 0.021, 8.656], [1.522, 8.14, 11.101], [0.279, 5.512, 10.909], [8.217, 4.017, 10.735], [3.814, 0.082, 8.215], [1.738, 9.137, 7.292], [0.088, 5.486, 9.307], [8.682, 0.635, 12.895], [6.887, 4.829, 10.283], [4.559, 10.077, 14.881], [5.611, 8.92, 14.184], [0.465, 4.179, 5.627], [3.65, 2.209, 5.35], [5.423, 8.799, 12.585], [7.246, 10.052, 22.849], [1.999, 3.041, 22.867], [6.952, 8.139, 18.708], [1.999, 10.045, 22.854], [4.442, 6.538, 22.916], [2.101, 8.266, 18.772], [5.871, 3.041, 21.375], [9.686, 3.045, 22.913], [7.246, 3.048, 22.843], [0.626, 10.046, 21.383], [9.688, 6.548, 22.906], [1.977, 6.637, 15.124], [9.193, 4.828, 18.619], [7.194, 5.058, 14.946], [6.364, 2.85, 19.251], [4.281, 3.321, 16.757], [7.157, 4.656, 18.722], [1.998, 6.548, 22.865], [4.442, 3.036, 22.91], [0.628, 3.047, 21.392], [2.128, 4.956, 18.8], [0.869, 3.11, 19.222], [10.011, 4.796, 21.097], [4.914, 10.124, 17.069], [2.035, 8.293, 20.903], [3.285, 9.777, 18.249], [8.889, 8.547, 18.271], [4.101, 1.43, 17.509], [7.283, 8.295, 20.898], [9.725, 6.622, 17.704], [10.009, 8.297, 21.091], [0.656, 6.676, 19.282], [2.038, 4.798, 20.91], [8.541, 8.296, 22.48], [3.29, 1.288, 22.488], [9.981, 3.164, 17.596], [5.665, 8.254, 17.191], [7.284, 4.803, 20.894], [2.333, 1.599, 18.607], [4.442, 10.038, 22.913], [9.905, 3.806, 15.578], [9.688, 10.046, 22.906], [8.538, 1.296, 22.477], [7.282, 1.296, 20.891], [0.822, 1.498, 11.451], [6.173, 6.445, 19.375], [10.01, 1.299, 21.093], [4.755, 1.289, 21.092], [6.199, 10.112, 19.138], [0.75, 1.336, 17.374], [4.76, 4.792, 21.1], [3.29, 8.288, 22.489], [8.859, 1.226, 18.487], [5.992, 6.143, 15.998], [8.538, 4.796, 22.48], [10.01, 10.264, 17.776], [5.872, 10.042, 21.38], [3.445, 3.447, 18.772], [6.637, 0.768, 16.954], [7.664, 6.474, 17.396], [2.034, 1.3, 20.903], [4.758, 8.29, 21.098], [10.012, 6.618, 15.675], [7.248, 6.547, 22.859], [0.837, 10.02, 19.282], [0.629, 6.546, 21.388], [5.877, 6.542, 21.386], [3.294, 4.789, 22.493], [10.324, 0.23, 13.983], [5.635, 4.677, 17.418], [0.789, 8.425, 17.124], [3.145, 6.61, 18.461], [3.108, 5.587, 14.309], [0.767, 5.078, 17.265], [4.385, 1.022, 13.66], [9.309, 0.162, 15.779], [5.254, 7.45, 14.698], [1.764, 4.349, 14.33], [5.954, 1.248, 12.916], [7.003, 9.562, 14.708], [8.129, 3.702, 15.405], [7.101, 1.25, 18.868], [2.285, 3.159, 16.635], [0.643, 5.181, 15.447], [0.803, 7.854, 15.412], [7.975, 3.286, 17.123], [3.199, 0.574, 12.435], [1.122, 1.543, 14.35], [0.62, 9.016, 14.205], [4.269, 5.034, 15.488], [2.191, 2.743, 14.887], [7.59, 0.519, 15.491]]}, "structure_after_r2SCAN": {"cell_angstrom": [10.5, 10.5, 28.0], "elements": "Si O O Si O O O O O O O O O O Si O O O O Si O Si O Si O O O Si O O Si O Si Si O O O O O Si O O Si Si Si Si Si O O O O O O Si Si O O O Si Si Si Si O O O O O O Si Si O O O O Hf O O Hf Hf O O Hf O O O O O Hf Hf O O Hf Hf O O Hf O O O O O Hf O O O Hf Hf Hf O O Hf O O O Hf O O O O O O O O Hf O Hf Hf Hf Hf O O O O O O O O Hf Hf Hf Hf O O O Al O Al O O O O O Al Al O Al Al O O O O O Al Al", "tags": "10011111001101001000000010101101100110010001010000011001001111001111100122122122222111111222112121112121222112121222112211221121211122121222111111111111111111111111", "positions_angstrom": [[5.476, 5.369, 9.748], [6.033, 1.217, 6.121], [3.886, 8.082, 8.437], [3.187, 4.408, 11.5], [9.385, 4.802, 11.491], [0.633, 6.823, 11.66], [0.275, 0.504, 8.987], [4.177, 4.503, 10.211], [4.447, 2.524, 7.848], [1.002, 2.716, 5.084], [3.19, 2.901, 12.128], [4.124, 1.986, 14.757], [8.086, 0.843, 7.807], [1.43, 7.936, 9.518], [3.244, 1.565, 8.377], [6.092, 9.52, 7.653], [1.622, 4.526, 11.098], [9.304, 9.105, 7.856], [6.905, 5.936, 5.85], [1.547, 9.244, 5.688], [5.449, 5.414, 8.1], [9.769, 4.477, 8.317], [0.288, 3.91, 7.217], [2.596, 6.413, 5.811], [7.871, 2.702, 11.745], [10.462, 9.365, 5.409], [8.944, -0.044, 10.291], [6.982, 0.121, 6.823], [3.667, 5.451, 12.604], [5.327, 6.82, 10.482], [2.14, 1.703, 5.699], [7.766, 1.89, 14.478], [4.729, 8.168, 11.179], [4.805, 9.402, 8.624], [7.857, 9.764, 5.755], [8.955, 3.439, 9.301], [3.103, 8.09, 11.47], [8.753, 5.523, 7.627], [1.642, 5.239, 5.213], [2.566, 1.552, 11.49], [5.622, 3.816, 5.948], [9.032, 7.354, 5.792], [8.516, 5.862, 6.063], [7.621, 1.495, 12.811], [4.952, 2.414, 6.297], [0.063, 0.249, 10.606], [9.152, 8.893, 6.221], [4.192, 6.049, 5.792], [2.104, 0.169, 5.147], [2.278, 7.878, 5.106], [9.487, 4.816, 5.202], [2.845, 1.729, 9.907], [0.674, 9.447, 11.436], [5.515, 5.344, 6.464], [2.284, 7.912, 8.188], [5.151, 9.396, 10.186], [2.138, 6.531, 7.366], [2.01, 1.713, 7.335], [9.213, 0.013, 8.658], [1.523, 8.063, 11.115], [0.294, 5.409, 10.91], [8.229, 3.914, 10.72], [3.814, 0.082, 8.215], [1.738, 9.137, 7.292], [0.096, 5.462, 9.314], [8.891, 0.478, 12.811], [6.874, 4.709, 10.298], [4.746, 9.791, 14.808], [5.783, 8.639, 14.093], [0.465, 4.179, 5.627], [3.65, 2.209, 5.35], [5.489, 8.629, 12.516], [7.455, 9.699, 22.704], [2.207, 2.688, 22.722], [7.156, 7.792, 18.568], [2.207, 9.693, 22.71], [4.65, 6.185, 22.771], [2.285, 7.918, 18.63], [6.079, 2.688, 21.23], [9.894, 2.692, 22.768], [7.454, 2.696, 22.698], [0.834, 9.694, 21.238], [9.896, 6.195, 22.762], [2.132, 6.297, 15.074], [9.381, 4.481, 18.51], [7.379, 4.774, 14.826], [6.557, 2.494, 19.095], [4.516, 2.987, 16.693], [7.35, 4.322, 18.594], [2.206, 6.195, 22.72], [4.65, 2.683, 22.766], [0.836, 2.694, 21.247], [2.315, 4.593, 18.644], [1.057, 2.77, 19.084], [10.219, 4.443, 20.952], [5.122, 9.791, 16.977], [2.243, 7.941, 20.758], [3.497, 9.404, 18.134], [9.081, 8.227, 18.122], [4.295, 1.088, 17.399], [7.491, 7.942, 20.753], [9.907, 6.278, 17.579], [10.218, 7.944, 20.946], [0.844, 6.327, 19.142], [2.246, 4.446, 20.765], [8.749, 7.943, 22.335], [3.499, 0.936, 22.343], [10.149, 2.807, 17.471], [5.878, 7.915, 17.043], [7.493, 4.451, 20.749], [2.53, 1.275, 18.477], [4.65, 9.686, 22.768], [10.063, 3.468, 15.455], [9.896, 9.693, 22.761], [8.746, 0.943, 22.332], [7.49, 0.944, 20.746], [0.88, 1.37, 11.498], [6.368, 6.108, 19.236], [10.218, 0.946, 20.948], [4.963, 0.936, 20.947], [6.399, 9.774, 18.992], [0.956, 1.001, 17.237], [4.968, 4.439, 20.955], [3.498, 7.935, 22.344], [9.07, 0.9, 18.325], [6.164, 5.84, 15.874], [8.746, 4.443, 22.335], [10.221, 9.925, 17.6], [6.08, 9.689, 21.236], [3.67, 3.108, 18.693], [6.85, 0.442, 16.826], [7.86, 6.134, 17.279], [2.243, 0.948, 20.758], [4.966, 7.937, 20.953], [10.166, 6.289, 15.548], [7.456, 6.194, 22.714], [1.02, 9.668, 19.134], [0.837, 6.194, 21.243], [6.085, 6.189, 21.241], [3.502, 4.436, 22.348], [10.572, -0.085, 13.797], [5.82, 4.382, 17.308], [0.967, 8.102, 16.983], [3.313, 6.254, 18.306], [3.26, 5.269, 14.257], [0.915, 4.734, 17.137], [4.56, 0.732, 13.569], [9.519, -0.147, 15.605], [5.449, 7.151, 14.559], [1.943, 4.002, 14.279], [6.113, 0.972, 12.792], [7.192, 9.273, 14.56], [8.287, 3.407, 15.296], [7.313, 0.905, 18.71], [2.502, 2.859, 16.602], [0.792, 4.849, 15.337], [0.96, 7.52, 15.284], [8.138, 2.977, 17.002], [3.314, 0.424, 12.348], [1.365, 1.163, 14.347], [0.817, 8.681, 14.077], [4.46, 4.705, 15.378], [2.385, 2.412, 14.86], [7.799, 0.216, 15.35]]}, "run_times": ["melt and quench of 2 cells with the learned potential PET-MAD, 64 runs (164 atoms): 2,243 to 5,578 s each on 4 vCPUs (AMD EPYC, Intel Xeon).", "r²SCAN relaxation, 128 runs (164 atoms): 92 to 671 s each on 16 vCPUs (AMD EPYC, Intel Xeon).", "HSE06 single point, 4 runs (164 atoms): 344 to 856 s each on 16 vCPUs (AMD EPYC, Intel Xeon)."]}